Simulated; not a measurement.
{"formula": "Ba4Mg3Al", "space_group": "P4/mmm", "property": "orbital make-up of the electronic states", "method": {"name": "r²SCAN, with Löwdin's projections of the states", "program": "our DFT code", "known_error": "In our tests on 61 crystals, our DFT code and VASP agreed within 0.05 eV on a centre and 1 point on a share nine times in ten, but another choice of orbitals often changes a share by 10 to 60% of itself, and typically moves a centre by 0.1 eV, or by 0.3 for an early metal's d and 0.7 for a metal's p."}, "notes": ["Our DFT code projects the states on free atoms' orbitals, made orthogonal by Löwdin's method, and our own script averages over energy, so counts and shares are approximate.", "A shell's centre is the mean energy of the middle 80% of its filled states, over all its element's atoms, and its marks are the means around their 10% and 90% points. Its count includes its share of the bonds, so a formally empty shell has one too.", "Energies are from the Fermi level, and states are counted down to −17 eV. A shell may have gaps between its marks, so its centre is a mean and needn't be a level. Weight in a distant band can pull a mark far out, and the centre too.", "Densities of states are of both spins, and are converged to about 5%, except beside narrow peaks and in dips. Those at the Fermi level are averaged over about 0.1 eV, so beside a steep edge they take in its tail.", "The rest of the states lies in shells that aren't named, such as most elements' outer s, or in no orbital, as between the atoms. Most metals' empty p shells aren't projected on, so their neighbours' counts and shares take in part of that weight.", "The empty d shell of Ba is projected on for the shares, and not for the counts.", "The d shell of Ba is wide enough to take in part of the neighbours' states, so its weight at the Fermi level can be too high.", "These states are calculated without spin–orbit coupling, which would split Ba 5p."], "structure": {"cell": {"a": 4.285, "c": 17.525}, "sites": [["Ba", "2g", 0, 0, 0.1291], ["Ba", "2g", 0, 0, 0.3879], ["Mg", "1c", 0.5, 0.5, 0], ["Mg", "2h", 0.5, 0.5, 0.2568], ["Al", "1d", 0.5, 0.5, 0.5]], "relaxed_in": "r²SCAN", "starting_structure": "a calculated one from the Alexandria database"}, "values": {"filled_shells": {"Ba 5p": {"electrons_per_atom": 6.0, "centre_eV": -14.15, "lower_mark_eV": -14.4, "upper_mark_eV": -13.9}, "Al 3p": {"electrons_per_atom": 2.8, "centre_eV": -0.88, "lower_mark_eV": -3.9, "upper_mark_eV": -0.2}}, "states_at_the_fermi_level_per_eV_per_atom": 0.78, "mean_states_per_eV_per_atom_in_ranges_from_the_fermi_level": {"−1.5 to 0 eV": 0.73, "−0.3 to 0 eV": 0.89, "0 to 0.3 eV": 0.79, "0 to 1.5 eV": 0.78}, "shares_at_the_fermi_level_percent": {"Ba 5d": 59, "Al 3p": 15, "the rest": 26}, "states_at_the_fermi_level_per_eV_per_atom_of_its_element": {"Ba 5d": 0.91, "Al 3p": 0.93}}, "ground_state": {"method": "r²SCAN", "program": "our DFT code", "energy_above_hull_meV_per_atom": 62, "magnetic_order": "none"}, "notes_on_the_results": {"notes": ["Within 1.5 eV of the Fermi level the density of states, per eV and atom and averaged over about 0.1 eV, is highest (1.07) at −0.35 eV. It stays above half of that from −1.03 to +1.08 eV. Within 1.5 eV of the Fermi level it is lowest (0.19) at the lower end of that range."]}, "run_times": {"this_property": ["Our DFT code, r²SCAN single point with density of states, 2 runs (8 atoms, 192 k-points, 900-point k-mesh for the density of states): 14 to 15 s each on 16 vCPUs (AMD EPYC).", "Of these, the runs added for the analysis of the shells (methods run: r²SCAN) used 4.0 vCPU-minutes.", "Of these, the runs added for the analysis of the Fermi level (methods run: r²SCAN) used 3.7 vCPU-minutes.", "A calculation may also rest on runs that weren't added for it."]}}